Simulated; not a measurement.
{"step": "SiCl* + H* → HCl* + Si*", "covered_by": "Si*, 19 in the cell, or 16.2 a nm²", "face": "CoSi(100)", "about": "Part of a network of reactions for the thermal atomic layer deposition of CoSi on itself. The slab was cut from the crystal at rev-vdW-DF2's lattice (a = 4.419 Å), and is 7.5 Å thick, with its lowest 50% of atoms held and Co and Si outermost. In rev-vdW-DF2 it had the lowest surface energy, by only 1 to 3%, of 29 endings of 6 low-index faces that aren't polar, each in its smallest cell, at chemical potentials midway between those of the film's equilibria with its two neighbouring solids. In rev-vdW-DF2's tests of this slab with Cl, CO and an adatom, a finer k-mesh than the energies' moved an energy of adsorption by up to 0.008 eV (0.5%), a wider cell (where the site was the same) by 0.005 eV (0.3%), and more held layers by 0.01 eV (0.7%), where the percentages are of those energies' mean size. The clean slab has no moment in rev-vdW-DF2, but r²SCAN+rVV10 has a magnetic state that is 20 meV an atom lower, which isn't used.", "method": "Plane-wave PAW DFT in our DFT code. rev-vdW-DF2 made the structures and vibrations, from starts that learned potentials proposed, and r²SCAN+rVV10, optB88-vdW and RPBE are single points on those structures. optB88-vdW is close kin to rev-vdW-DF2, so their agreement shows little. RPBE has no dispersion, so it binds large fragments too weakly, to the slab and to each other. A star marks what is adsorbed. Energies are electronic, with no zero-point energy unless they say so. PET-MAD ran with D3 dispersion. The slab is Co48Si48, with its lowest 48 atoms held, in a cell of 1.17 nm² by 27.5 Å, with a dipole correction. Its k-mesh is 2×2 shifted for structures and 3×3 for energies, which are extrapolated from a Gaussian smearing of 0.2 eV. Each energy had a search for lower electronic states. rev-vdW-DF2's also tested for a magnet, and the other methods have spin only where it found one. In a bond or a structure the slab's atoms are marked (s) and the layer's (l), and z is from the slab's highest atom under the layer alone. Atoms count as bonded within 1.22 times the sum of their covalent radii plus 0.1 Å, and hollows of different stacking aren't told apart. Wavenumbers are with the slab held still, so by the reduced mass the stretch of a bond to one of its atoms is too low, by up to about half where that atom is much the lighter. The layer is held still too, so the stretch of a heavy atom's bond to one of its light atoms can be several times too low. The layer serves as the surface. Its atoms stay near their places in the lowest arrangement found in which all touch the slab, and none of the slab's moves by over about 1.8 Å. Each energy is taken against that layer alone. Whatever the equation names is added to the whole layer. Whether such a layer would form, or last at a process's temperature, isn't tested here. Each reactant and product is at its lowest found, in a cell of its own with the whole layer.", "the_layer_alone_in_rev-vdW-DF2": {"copies_by_their_bonds": {"Si to 1 Co and 1 Si": 6, "Si to 2 Co and 2 Si": 3, "Si to 1 Co": 3, "Si to 1 Si": 3, "Si to 2 Co and 3 Si": 2, "Si to 1 Co and 2 Si": 1, "Si to 2 Co and 1 Si": 1}, "contacts_of_bonding_length_between_copies": {"Si–Si": 30}}, "search": "The learned potential PET-MAD began 18 scans and 40 guesses with the bonds half made, and refined the lowest. Another search began from a low pose of SiCl* that DFT had relaxed. DFT tried only the lowest few paths, and a lower one may exist. Moves between sites are taken to be faster than the step.", "known_errors": ["Against 15 barriers of small molecules on Ru, Rh, Ir and NiAl, derived from measurements (three are those of functionals that match molecular beams, one of them RPBE), the mean absolute error was 0.41 eV (46% of the mean size) in rev-vdW-DF2, 0.50 (55%) in r²SCAN+rVV10, 0.35 (39%) in optB88-vdW and 0.16 (18%) in RPBE. On average rev-vdW-DF2 put the 7 from the gas 0.56 eV (77%) too low, the 5 splittings on the surface 0.29 eV (31%) too low and the 3 recombinations 0.28 eV (22%) too high. In rev-vdW-DF2, 29 differences between them of over 0.2 eV (0.87 on average) were 58% off, and 86% had the right sign. So rev-vdW-DF2 missed our pass mark (0.2 eV and 25%, with differences under 50% off and 85% right in sign). RPBE met it. Trends between faces are barely tested. No measured case had a halogen, a precursor or a large ligand, or was on Mo or a silicide.", "That check is of clean faces. Among spectators only two values were checked, water's binding among O on Ru and CO's barrier to burning among O on Rh (with 0.44 of a layer, against the measured 0.5), and the mean absolute error was 0.18 eV (20% of the mean size) in rev-vdW-DF2, 0.33 (37%) in r²SCAN+rVV10, 0.18 (21%) in optB88-vdW and 0.27 (30%) in RPBE. These are too few for a pass.", "A lower arrangement may exist. A fragment that is no step's reactant has seldom had such a start.", "Of 161 random states and tops on covered faces, a search twice as long from another seed found one lower by over 0.1 eV for 29 (18%), by 1.12 eV at most, and only a higher one for 25. It found one for 1 of the 2 that had none.", "In 14 random cases with no spin in the narrower cells, VASP's r²SCAN+rVV10 gave the saddles' heights over their two ends within 0.008 eV of this program's on average (1.0% of their mean size), and 0.04 eV at worst."], "outcome": "The top is a saddle that was converged on DFT's forces, with a negative curvature along its mode. DFT relaxations from its two sides gave the structures before and after it. Those could stop at 0.05 eV/Å, so either may be a shelf and no true minimum.", "top_above_the_reactants_eV": {"covered": {"r²SCAN+rVV10": 2.89, "optB88-vdW": 2.69, "RPBE": 2.41}, "clean": {"rev-vdW-DF2": 1.04, "r²SCAN+rVV10": 1.12, "optB88-vdW": 1.07, "RPBE": 1.06}}, "top_above_the_products_eV": {"covered": {"r²SCAN+rVV10": 1.16, "optB88-vdW": 1.16, "RPBE": 0.98}, "clean": {"rev-vdW-DF2": 0.08, "r²SCAN+rVV10": 0.16, "optB88-vdW": 0.1, "RPBE": 0.2}}, "reaction_energy_eV": {"covered": {"rev-vdW-DF2": 1.47, "r²SCAN+rVV10": 1.73, "optB88-vdW": 1.52, "RPBE": 1.43, "range": "0.30 eV, 20% of their mean size (0.26 eV without RPBE)", "signs": "agree"}, "clean": {"rev-vdW-DF2": 0.96, "r²SCAN+rVV10": 0.96, "optB88-vdW": 0.97, "RPBE": 0.86}}, "rise_of_the_top_from_the_clean_face_eV": {"rev-vdW-DF2": 0.37, "r²SCAN+rVV10": 0.44, "optB88-vdW": 0.21, "RPBE": 0.06, "range": "0.38 eV, 141% of their mean size (0.23 eV without RPBE)", "signs": "agree"}, "rates": {"about": "By transition-state theory, at kT/h over the highest in free energy of the top and the two sides, with no tunnelling, diffusion or count of equivalent paths. Where two fragments meet, a constant is per site, and is to be multiplied by both coverages. The adsorbate's atoms vibrate harmonically on a rigid slab, with imaginary modes and those under 50 cm⁻¹ raised to that, which understates the entropy of what is loosely bound. They leave out the layer's own vibrations and the entropy of its arrangements.", "°C": [200, 300, 400], "forward": {"rev-vdW-DF2_zero_point_change_to_the_top_eV": -0.12, "rev-vdW-DF2_prefactor_over_the_top_at_300_°C_per_s": "1.3e+13", "log10_rate_constant_per_s": {"rev-vdW-DF2": [-10.6, -6.4, -3.4], "r²SCAN+rVV10": [-16.5, -11.3, -7.6], "optB88-vdW": [-14.3, -9.5, -6.1], "RPBE": [-11.4, -7.1, -4.0], "range": [5.9, 4.9, 4.2], "range_without_RPBE": [5.9, 4.9, 4.2]}}, "backward": {"rev-vdW-DF2_zero_point_change_to_the_top_eV": -0.09, "rev-vdW-DF2_prefactor_over_the_top_at_300_°C_per_s": "1.7e+12", "log10_rate_constant_per_s": {"rev-vdW-DF2": [3.9, 5.3, 6.4], "r²SCAN+rVV10": [0.7, 2.8, 4.2], "optB88-vdW": [0.7, 2.8, 4.2], "RPBE": [2.7, 4.4, 5.6], "range": [3.2, 2.5, 2.2], "range_without_RPBE": [3.2, 2.5, 2.2]}}}, "in_rev-vdW-DF2": {"apart": {"SiCl*": "Si to 4 Si", "H*": "H to 1 Si", "HCl*": "no bond to the slab", "Si*": "Si to 4 Si"}, "along_the_path": {"before": {"eV_against_the_top_on_the_structures_mesh": -1.05, "parting_Si1–Cl2_Å": 2.07, "forming_Cl2–H3_Å": 4.59, "bonded": "Si to 3 Si; H to 1 Si"}, "top": {"eV_against_the_top_on_the_structures_mesh": 0.0, "parting_Si1–Cl2_Å": 2.76, "forming_Cl2–H3_Å": 1.59, "bonded": "Si to 3 Si; H to 1 Si"}, "after": {"eV_against_the_top_on_the_structures_mesh": -0.26, "parting_Si1–Cl2_Å": 4.32, "forming_Cl2–H3_Å": 1.31, "bonded": "Si to 4 Si"}}, "at_the_top": {"bonds_to_the_slab_Å": {"Si1–Si(l)": [2.39, 2.46, 2.6], "H3–Si(l)": [1.77]}, "own_bonds_Å": {"Cl2–H3": 1.59}, "bader_charge_e": -0.08, "bader_charges_e": {"Si1": 0.31, "Cl2": -0.44, "H3": 0.06}, "work_function_eV": {"the_layer_alone": 4.51, "with_it": 5.13}, "wavenumbers_cm-1": "713i 39 91 165 218 244 296 645 821", "structure_Å": "Si1 0.00 0.00 3.47; Cl2 -1.28 -1.84 5.07; H3 -1.40 -2.93 3.91; Si(l) 0.43 -1.92 2.00; Si(l) -1.82 0.33 1.95; Si(l) 1.60 0.15 1.42; Si(l) -1.55 -3.48 2.24"}}, "notes": ["The equation's Si* is a further atom on the whole layer, which is often bound more weakly than the layer's own, and its coverage isn't the layer's.", "HCl* is bound differently on the clean face (Cl to 1 Co), so the two faces' values are of unlike states."], "doubts": ["Some of these results are doubtful; see the notes after them."], "notes_on_the_results": {"doubts": ["SiCl* moves distant atoms of the slab or the layer by up to 1.22 Å, so its energy may include a change of the face itself.", "In rev-vdW-DF2 1 of 3 starts of SiCl* didn't stay as they were. The lowest of those moved an atom of the surface by 1.6 Å, 0.10 eV below the given state, which may be short-lived.", "H* moves distant atoms of the slab or the layer by up to 0.6 Å, so its energy may include a change of the face itself.", "HCl* moves distant atoms of the slab or the layer by up to 0.64 Å, so its energy may include a change of the face itself.", "Si* moves distant atoms of the slab or the layer by up to 1.21 Å, so its energy may include a change of the face itself.", "The top moves distant atoms of the slab or the layer by up to 0.52 Å, so its energy may include a change of the face itself.", "The layer itself may not last. In rev-vdW-DF2 a structure of it in which a copy rose out of contact with the slab lay 0.44 eV lower, and was set aside."]}, "run_times": ["a search for a fragment's layers with the learned potential PET-MAD (120 atoms): 4,148 s on 16 vCPUs (AMD EPYC).", "anneals by molecular dynamics, and relaxations with a learned potential, and not DFT (115 atoms): 154 s on one shared H100.", "relaxations with a learned potential, and not DFT (115 atoms): 2 s on one shared H100.", "rev-vdW-DF2 relaxation of a slab in our DFT code, 5 runs (115 atoms): 163 to 317 s each on 16 vCPUs (AMD EPYC, Intel Xeon).", "rev-vdW-DF2 single point on a slab in our DFT code, with a search for lower electronic states, 4 runs (115 to 118 atoms): 35 to 1,899 s each on 16 vCPUs (AMD EPYC, Intel Xeon).", "a search for a fragment's poses with the learned potential PET-MAD (117 atoms): 276 s on 16 vCPUs (Intel Xeon).", "a search for a step's saddles with the learned potential PET-MAD, 2 runs (118 atoms): 1,985 to 4,706 s each on 16 vCPUs (Intel Xeon).", "rev-vdW-DF2 search for a saddle and its ends in our DFT code, with the learned potential PET-MAD choosing the steps, 2 runs (118 atoms): 2,038 to 2,649 s each on 16 vCPUs (Intel Xeon).", "r²SCAN+rVV10 single point on a slab in our DFT code, with a search for lower electronic states, 2 runs (115 to 118 atoms): 249 to 451 s each on 16 vCPUs (AMD EPYC, Intel Xeon).", "optB88-vdW single point on a slab in our DFT code, with a search for lower electronic states, 2 runs (115 to 118 atoms): 83 to 129 s each on 16 vCPUs (Intel Xeon).", "RPBE single point on a slab in our DFT code, with a search for lower electronic states, 2 runs (115 to 118 atoms): 56 to 62 s each on 16 vCPUs (AMD EPYC).", "rev-vdW-DF2 force constants of an adsorbate by finite differences in our DFT code (118 atoms): 844 s on 16 vCPUs (Intel Xeon)."]}